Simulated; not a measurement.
{"material": "amorphous SiO₂/largely crystalline HfO₂ with an oxide layer of 50% In and 50% Ti", "family": "dipole layers between amorphous silica and largely crystalline hafnia", "design": {"dopant": "In", "codopant": "Ti", "share": 50}, "added_cations_1e14_per_cm2": {"In": 3.63, "Ti": 3.63}, "method": "Learned potentials made this structure. NEP89 quenched the two films, and PET-MAD relaxed them, and then, with every mass set to 25 u, melted the middle of the stack at 5000 K, held it at 3200 K for 4.5 ps, cooled it to 1400 K in 9 ps and then to 100 K, and relaxed it. r²SCAN at 500 eV (PAW, Γ point, dipole correction) then relaxed it for up to 12 steps, towards 0.12 eV/Å. Atoms tagged 0 stayed where the potentials put them, and those tagged 2 moved as one body. The undoped stacks' and crystalline oxides' values were calculated beforehand in the DFT code, with the same PAW files. A threshold shift is the vacuum step of a blank, which is the same stack with a layer of HfO₂, less this stack's.", "check_against_measurements": "This method missed its check: for six elements, differences between mean shifts were 0.32 V off, where 0.25 was allowed and predicting no change gives 0.44. That supports a large change's direction, and not its size. The other quantities are unchecked. No measured shift was compared for In. Measured with Ti alone, in other stacks: about +0.25 V for 1 nm of its oxide (Maeng et al., Applied Physics Letters 96, 082905, 2010).", "limits": "There is no silicon channel, gate metal or fixed charge, and the layer was put at the interface by hand. The potentials have no explicit long-range electrostatics. PET-MAD's energies favour large dipoles more than r²SCAN's do, so it probably exaggerates differences between layers. The slab's free faces can set its gap. The melt's height is fixed by an assumed volume for each oxide, which the added thickness mostly repeats.", "note": "This is one small glass. Its step scatters from glass to glass by 0.6 to 1.2 V, depending on the layer, so only the mean of many is a prediction. A state's shares are as the DFT code divides it among the atoms, and another division would give other shares.", "zero_of_the_shifts": "The blank only adds HfO₂ to HfO₂, which should shift nothing, yet its vacuum step lies 0.26 ± 0.05 V from that of the stack with no layer, for an unknown cause. So the zero of these shifts is unsure by about that much, and those from the blank were mostly more negative than the measured ones. This layer's mean shift is negative from the blank and positive from the stack with no layer, so the calculation doesn't show which way it moves a threshold.", "threshold_shift_of_all_cells_V": {"mean": -0.048, "standard_error": 0.059, "cells": 126, "mean_from_the_stack_with_no_layer": 0.223}, "r2SCAN": {"vacuum_step_hafnia_less_silica_eV": -0.873, "slab_gap_eV": 3.178, "highest_filled_state_shares": {"O": 0.95, "Si": 0.0, "Hf": 0.05, "In": 0.0, "Ti": 0.0}, "lowest_empty_state_shares": {"O": 0.2, "Si": 0.01, "Hf": 0.02, "In": 0.01, "Ti": 0.76}, "threshold_shift_V": -0.772, "largest_force_left_eV_per_angstrom": 0.087, "dopants": {"In": {"effective_coordination_number": 4.88, "oxygen_bond_angstrom": 2.129, "share_of_its_oxygens_on_Si": 0.28, "share_of_its_oxygens_on_Hf": 0.5}, "Ti": {"effective_coordination_number": 4.35, "oxygen_bond_angstrom": 1.87, "share_of_its_oxygens_on_Si": 0.32, "share_of_its_oxygens_on_Hf": 0.53}}, "Si_O_Si_bridges": 43, "oxygens_on_one_Si": 10, "O_O_bonds": 0}, "structure_from_the_learned_potentials": {"cell_angstrom": [10.5, 10.5, 29.0], "elements": "O O O O O O Si Si Si O O O Si O Si Si Si Si O O O O O Si O O O Si O O Si O O O Si O O O Si O O Si O O O O O Si Si O Si O O O O O Si O O Si O Si O Si Si Si O O Si O O O O Hf Hf O Hf Hf O O Hf O O O Hf O O O O O O O Hf O Hf O O O O O Hf Hf O O O Hf Hf Hf O Hf O Hf O O O Hf O Hf O O O O O Hf O O O O O Hf O O Hf O Hf O O O Hf O O Hf Hf O O In O O Ti In O In Ti O O O Ti O O O Ti O O In O O", "tags": "1100110000001101000110000111010110110110110000010000101110000101010101111222211212222121212221212122212221121111211212122121111222121111111122121111111111111111111111", "positions_angstrom": [[0.893, 3.891, 10.974], [3.365, 7.224, 11.011], [2.245, 6.961, 6.066], [9.739, 0.756, 5.279], [0.902, 1.263, 11.115], [6.859, 9.918, 10.414], [4.377, 3.445, 6.847], [8.325, 4.834, 6.628], [2.793, 5.748, 6.994], [3.972, 4.904, 6.215], [1.731, 2.239, 8.917], [9.006, 8.667, 5.607], [4.031, 10.151, 11.805], [4.364, 0.218, 10.321], [6.05, 4.673, 8.855], [6.787, 9.042, 11.805], [5.438, 9.182, 6.684], [8.047, 7.608, 6.404], [8.058, 1.578, 7.05], [4.114, 0.794, 12.929], [3.235, 4.805, 10.432], [2.16, 9.079, 7.816], [0.265, 2.458, 6.856], [9.608, 6.411, 8.638], [4.755, 3.789, 8.408], [7.043, 3.684, 9.708], [1.373, 7.588, 14.174], [0.957, 10.159, 11.398], [3.973, 8.956, 6.008], [9.58, 2.838, 9.743], [6.451, 1.424, 6.928], [8.063, 4.698, 11.719], [2.89, 3.024, 12.291], [10.213, 9.863, 7.486], [8.618, 6.311, 11.691], [10.42, 9.434, 17.821], [1.187, 9.284, 5.409], [5.478, 5.952, 9.668], [4.053, 2.388, 13.191], [9.506, 5.06, 7.74], [9.566, 6.312, 12.972], [2.283, 4.352, 11.647], [5.422, 9.258, 8.327], [1.712, 4.614, 7.466], [3.032, 2.526, 6.734], [6.487, 8.022, 6.277], [5.645, 2.652, 6.216], [3.834, 6.2, 9.85], [9.346, 2.083, 6.19], [3.34, 6.514, 8.307], [2.411, 8.58, 6.281], [6.914, 4.845, 7.474], [5.161, 9.002, 12.136], [8.411, 7.38, 8.013], [0.609, 9.433, 9.983], [10.419, 9.962, 12.597], [0.656, 2.521, 10.145], [0.404, 7.352, 8.41], [8.251, 6.157, 5.691], [1.647, 2.975, 7.488], [6.047, 0.08, 6.124], [7.461, 9.476, 14.675], [5.942, 1.275, 8.461], [8.309, 3.346, 10.639], [10.173, 9.781, 5.865], [5.676, 10.449, 9.388], [8.738, 3.546, 5.706], [8.193, 2.275, 11.841], [0.667, 8.96, 8.43], [9.342, 6.24, 10.223], [8.99, 10.001, 15.062], [2.47, 9.58, 11.905], [7.461, 9.674, 17.996], [2.114, 4.518, 22.188], [9.111, 4.512, 22.194], [0.362, 0.376, 21.897], [0.367, 7.101, 23.29], [7.333, 8.453, 19.58], [7.106, 1.601, 18.398], [7.365, 5.627, 21.91], [9.403, 5.701, 17.601], [7.365, 0.378, 21.904], [5.616, 5.957, 23.721], [0.346, 3.098, 21.706], [3.863, 1.848, 23.29], [9.053, 1.812, 19.907], [2.112, 0.708, 23.707], [6.836, 4.698, 14.409], [5.611, 3.146, 23.674], [5.81, 7.135, 19.506], [2.122, 8.401, 23.653], [3.881, 8.35, 21.701], [0.358, 1.849, 23.289], [0.164, 4.102, 17.973], [3.872, 7.103, 23.289], [1.949, 2.271, 16.787], [9.118, 8.398, 23.667], [6.337, 10.236, 15.559], [2.118, 5.961, 23.713], [2.105, 3.148, 23.656], [5.617, 9.763, 22.185], [0.179, 8.284, 19.419], [9.114, 0.703, 23.714], [3.866, 0.378, 21.895], [5.622, 8.399, 23.664], [7.502, 3.205, 19.598], [5.799, 0.36, 17.372], [5.617, 4.512, 22.197], [3.468, 6.491, 18.74], [2.235, 0.235, 17.793], [3.886, 4.295, 17.459], [5.31, 5.513, 18.419], [5.608, 0.703, 23.712], [9.154, 4.345, 20.082], [2.093, 9.191, 19.68], [7.361, 1.849, 23.296], [8.794, 7.156, 18.937], [9.113, 9.762, 22.187], [5.808, 4.263, 19.976], [9.12, 5.956, 23.718], [3.871, 3.099, 21.708], [7.434, 9.927, 13.035], [3.869, 5.625, 21.905], [9.087, 0.547, 18.351], [9.122, 9.545, 20.074], [7.624, 4.476, 17.895], [9.953, 6.991, 16.032], [9.104, 3.146, 23.672], [7.359, 3.096, 21.711], [2.115, 9.767, 22.181], [0.723, 6.606, 18.423], [0.363, 5.624, 21.904], [4.054, 8.354, 19.492], [3.976, 1.323, 17.794], [0.27, 2.96, 19.676], [7.784, 2.193, 14.32], [5.723, 2.33, 16.406], [1.932, 4.211, 19.883], [2.063, 5.098, 18.069], [5.629, 9.603, 20.088], [0.361, 8.349, 21.704], [7.369, 7.103, 23.296], [0.266, 5.865, 14.56], [7.371, 8.347, 21.706], [5.879, 6.303, 16.793], [5.906, 6.508, 14.829], [1.933, 5.505, 12.761], [1.457, 4.833, 15.914], [2.766, 7.224, 12.863], [9.35, 1.025, 13.451], [3.718, 2.753, 14.704], [7.653, 3.211, 16.159], [3.891, 2.716, 16.513], [9.411, 4.523, 15.729], [7.502, 7.548, 11.678], [5.459, 3.008, 12.666], [0.367, 3.016, 16.041], [0.766, 1.171, 18.893], [7.33, 7.898, 14.653], [0.185, 2.36, 14.417], [7.116, 3.429, 13.159], [4.157, 6.888, 13.81], [4.18, 9.423, 17.851], [0.231, 8.922, 15.599], [1.839, 10.034, 16.07], [9.408, 1.96, 16.89]]}, "structure_after_r2SCAN": {"cell_angstrom": [10.5, 10.5, 29.0], "elements": "O O O O O O Si Si Si O O O Si O Si Si Si Si O O O O O Si O O O Si O O Si O O O Si O O O Si O O Si O O O O O Si Si O Si O O O O O Si O O Si O Si O Si Si Si O O Si O O O O Hf Hf O Hf Hf O O Hf O O O Hf O O O O O O O Hf O Hf O O O O O Hf Hf O O O Hf Hf Hf O Hf O Hf O O O Hf O Hf O O O O O Hf O O O O O Hf O O Hf O Hf O O O Hf O O Hf Hf O O In O O Ti In O In Ti O O O Ti O O O Ti O O In O O", "tags": "1100110000001101000110000111010110110110110000010000101110000101010101111222211212222121212221212122212221121111211212122121111222121111111122121111111111111111111111", "positions_angstrom": [[0.903, 3.865, 10.973], [3.426, 7.259, 10.955], [2.245, 6.961, 6.066], [9.739, 0.756, 5.279], [0.797, 1.246, 11.09], [6.929, 9.885, 10.333], [4.377, 3.445, 6.847], [8.325, 4.834, 6.628], [2.793, 5.748, 6.994], [3.972, 4.904, 6.215], [1.731, 2.239, 8.917], [9.006, 8.667, 5.607], [4.124, 10.187, 11.801], [4.45, 0.274, 10.329], [6.05, 4.673, 8.855], [6.858, 9.034, 11.734], [5.438, 9.182, 6.684], [8.047, 7.608, 6.404], [8.058, 1.578, 7.05], [4.236, 0.804, 12.947], [3.227, 4.818, 10.364], [2.16, 9.079, 7.816], [0.265, 2.458, 6.856], [9.608, 6.411, 8.638], [4.755, 3.789, 8.408], [7.051, 3.68, 9.677], [1.564, 7.618, 13.981], [1.032, 10.147, 11.379], [3.973, 8.956, 6.008], [9.616, 2.89, 9.622], [6.451, 1.424, 6.928], [8.134, 4.686, 11.651], [2.98, 2.941, 12.118], [10.213, 9.863, 7.486], [8.656, 6.306, 11.651], [10.752, 9.531, 17.514], [1.187, 9.284, 5.409], [5.497, 5.953, 9.665], [4.191, 2.417, 13.036], [9.506, 5.06, 7.74], [9.657, 6.347, 12.873], [2.33, 4.296, 11.585], [5.422, 9.258, 8.327], [1.712, 4.614, 7.466], [3.032, 2.526, 6.734], [6.487, 8.022, 6.277], [5.645, 2.652, 6.216], [3.859, 6.206, 9.822], [9.346, 2.083, 6.19], [3.34, 6.514, 8.307], [2.411, 8.58, 6.281], [6.914, 4.845, 7.474], [5.239, 9.015, 12.104], [8.411, 7.38, 8.013], [0.627, 9.418, 9.982], [10.579, 9.908, 12.641], [0.644, 2.518, 10.12], [0.404, 7.352, 8.41], [8.251, 6.157, 5.691], [1.647, 2.975, 7.488], [6.047, 0.08, 6.124], [7.64, 9.512, 14.529], [5.942, 1.275, 8.461], [8.355, 3.355, 10.548], [10.173, 9.781, 5.865], [5.717, 10.447, 9.375], [8.738, 3.546, 5.706], [8.296, 2.255, 11.716], [0.667, 8.96, 8.43], [9.385, 6.236, 10.203], [9.138, 10.089, 14.935], [2.566, 9.666, 11.81], [7.768, 9.773, 17.689], [2.422, 4.667, 21.85], [9.419, 4.661, 21.856], [0.67, 0.526, 21.559], [0.675, 7.25, 22.952], [7.613, 8.555, 19.261], [7.412, 1.714, 18.092], [7.673, 5.776, 21.572], [9.657, 5.769, 17.411], [7.673, 0.527, 21.566], [5.924, 6.107, 23.383], [0.654, 3.247, 21.368], [4.171, 1.998, 22.952], [9.362, 1.939, 19.595], [2.42, 0.858, 23.369], [6.97, 4.68, 14.26], [5.919, 3.295, 23.336], [6.062, 7.258, 19.266], [2.43, 8.55, 23.315], [4.189, 8.5, 21.363], [0.666, 1.999, 22.951], [0.464, 4.165, 17.668], [4.18, 7.253, 22.951], [2.214, 2.292, 16.468], [9.426, 8.548, 23.329], [6.472, 10.238, 15.369], [2.426, 6.111, 23.375], [2.414, 3.297, 23.318], [5.926, 9.912, 21.847], [0.468, 8.391, 19.128], [9.422, 0.852, 23.376], [4.175, 0.527, 21.557], [5.93, 8.549, 23.326], [7.806, 3.312, 19.298], [6.024, 0.422, 17.18], [5.925, 4.662, 21.859], [3.726, 6.635, 18.417], [2.47, 0.273, 17.446], [4.167, 4.38, 17.224], [5.55, 5.632, 18.181], [5.917, 0.852, 23.374], [9.463, 4.487, 19.722], [2.37, 9.308, 19.38], [7.669, 1.999, 22.958], [9.073, 7.271, 18.672], [9.421, 9.912, 21.849], [6.116, 4.383, 19.685], [9.428, 6.105, 23.38], [4.179, 3.248, 21.37], [7.572, 9.939, 12.892], [4.177, 5.774, 21.567], [9.382, 0.634, 18.058], [9.412, 9.673, 19.746], [7.887, 4.56, 17.614], [10.196, 7.063, 15.846], [9.413, 3.296, 23.334], [7.667, 3.245, 21.373], [2.424, 9.916, 21.843], [0.984, 6.683, 18.196], [0.672, 5.773, 21.566], [4.322, 8.476, 19.179], [4.196, 1.404, 17.604], [0.591, 3.043, 19.356], [7.94, 2.177, 14.171], [5.947, 2.336, 16.167], [2.236, 4.325, 19.565], [2.336, 5.227, 17.768], [5.914, 9.777, 19.695], [0.669, 8.498, 21.366], [7.678, 7.252, 22.958], [0.425, 5.875, 14.387], [7.679, 8.497, 21.368], [6.216, 6.452, 16.615], [6.149, 6.544, 14.647], [2.044, 5.445, 12.709], [1.723, 4.905, 15.671], [2.936, 7.155, 12.802], [9.536, 1.083, 13.32], [3.958, 2.974, 14.501], [7.9, 3.235, 15.966], [4.145, 2.787, 16.311], [9.648, 4.586, 15.491], [7.512, 7.508, 11.624], [5.578, 2.992, 12.42], [0.651, 3.078, 15.771], [1.053, 1.248, 18.592], [7.58, 7.928, 14.495], [0.399, 2.479, 14.123], [7.21, 3.392, 13.036], [4.348, 6.788, 13.703], [4.386, 9.497, 17.509], [0.43, 9.005, 15.291], [2.079, 10.103, 15.701], [9.705, 2.041, 16.597]]}, "run_times": ["melt and quench of 2 cells with the learned potential PET-MAD, 64 runs (166 atoms): 2,006 to 6,057 s each on 4 vCPUs (AMD EPYC, Intel Xeon).", "r²SCAN relaxation, 127 runs (166 atoms): 87 to 971 s each on 16 vCPUs (AMD EPYC, Intel Xeon).", "HSE06 single point, 4 runs (166 atoms): 554 to 1,938 s each on 16 vCPUs (AMD EPYC, Intel Xeon)."]}